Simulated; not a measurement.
{"formula": "Sr2YCu2CoO7", "space_group": "Ima2", "property": "piezoelectric response", "method": {"name": "r²SCAN+U (U = 2.3 eV on Co), from the Berry phases and stresses of strained cells, the Born charges and the vibrations at Γ, at 0 K, with those charges from Berry phases, and with the electronic permittivity in HSE06, in its magnetic order", "program": "dft", "known_error": "In our tests of r²SCAN on three crystals like wurtzite, d₃₃ was 2 to 20% from the measured one, and a soft crystal's coefficients, or those whose electrons' and atoms' parts largely cancel, can be much further off; none of those tests was on a magnet."}, "notes": ["Perturbation theory here doesn't take r²SCAN with spin, so the electronic permittivity, on which k² and g rest in part, is HSE06's. In our tests HSE06's electronic permittivity was 5% below the measured one in MnO, and 7 to 25% below PBEsol+U's in four oxides.", "The coefficients are the independent ones of one domain, in Voigt's notation, with x along a and y in the plane of a and b. e is for a held strain, and d for a free crystal. Both change sign in the inverted crystal.", "The remaining notes are on the crystal's structure and ground state.", "r²SCAN binds monovalent Cu in oxides too weakly against divalent Cu and the metal, by about 0.1 eV for each Cu atom in our test against measurement. So it makes Cu₂O unstable against CuO and Cu, though the real one is stable.", "r²SCAN+U can choose the wrong magnetic order, or give one to a crystal that really has none."], "caution": "The crystal's structure or ground state is in some doubt; see the notes after the results.", "values": {"largest_longitudinal_e_C_per_m2": 0.46, "largest_longitudinal_d_pC_per_N": 2.4, "largest_shear_d_pC_per_N": 4.6, "size_of_hydrostatic_d_pC_per_N": 0.0, "largest_longitudinal_g_mV_m_per_N": 16.7, "largest_thickness_coupling_k2_percent": 0.6, "largest_shear_thickness_coupling_k2_percent": 1.0, "largest_clamped_film_e31f_C_per_m2": 0.4, "largest_harvesting_figure_GPa": 1.1, "e_C_per_m2": {"e15": 0.2, "e24": 0.08, "e31": 0.28, "e32": -0.03, "e33": -0.46}, "d_pC_per_N": {"d15": 4.1, "d24": 1.1, "d31": 2.3, "d32": 0.0, "d33": -2.4}, "elastic_constants_GPa": {"C11": 191, "C12": 76.1, "C13": 70.5, "C22": 244, "C23": 89.9, "C33": 262, "C44": 67.4, "C55": 49.6, "C66": 51.0}}, "structure": {"cell": {"a": 22.829, "b": 5.439, "c": 5.384}, "sites": [["Sr", "8c", 0.1514, 0.0094, 0], ["Y", "4a", 0, 0, 0.0011], ["Cu", "8c", 0.0716, 0.5001, 0.0016], ["Co", "4b", 0.25, 0.5609, 0.9625], ["O", "4b", 0.25, 0.6146, 0.6078], ["O", "8c", 0.062, 0.2466, 0.2484], ["O", "8c", 0.0647, 0.7475, 0.2543], ["O", "8c", 0.1745, 0.0335, 0.516]], "relaxed_in": "r²SCAN+U (U = 2.3 eV on Co)", "starting_structure": "a calculated one from the Materials Project"}, "ground_state": {"method": "r²SCAN+U", "program": "dft", "energy_above_hull_meV_per_atom": 9, "magnetic_order": "antiferromagnetic"}, "notes_on_the_results": {"notes": ["The longitudinal e is largest in size along c, at −0.46 C/m². Of that, +0.20 comes from the electrons with the atoms held, and −0.66 from the atoms' shifts.", "A plate's most nearly longitudinal thickness vibration has a coupling k² of up to 0.6%, with the plate's normal along c. Along it, the static permittivity with the cell held is 16.1, and the stiffness against stretching is 262 GPa. A shear thickness vibration's k² is up to 1.0%, with the normal along (x, y, z) = (0.55, 0.00, 0.84). Its motion is along (x, y, z) = (0.92, 0.00, −0.39), with an e of 0.31 C/m² in size and a stiffness at zero field of 68.7 GPa. The static permittivity along that normal is 15.9.", "In a film that its substrate holds in the plane, the transverse coefficient e₃₁,f, which is the charge on its faces for a stretch in the plane, is up to 0.40 C/m² in size, with the film's normal along c. With that normal, e₃₁,f is +0.40 C/m² for a stretch along (x, y, z) = (1.00, 0.00, 0.00), against +0.13 for one across that. Of the +0.40, −0.20 comes from the electrons with the atoms held, and +0.60 from the atoms' shifts. The harvesting figure e₃₁,f²/ε is up to 1.1 GPa, with the normal along c, where the film's relative permittivity is 16.2.", "In size, the largest longitudinal d is 2.4 pC/N, along c. The largest voltage coefficient g of a plate with electrodes on its faces, which is d over the free crystal's permittivity, both along its normal, is 16.7 mV m/N, along c. The largest shear coefficient of any cut is 4.6 pC/N in size, with the field along (x, y, z) = (0.51, 0.00, 0.86), and the shear in a plane that contains the field. The hydrostatic coefficient, which is the polarisation that an equal pressure on all sides gives, is 0.0 pC/N in size. For a field along the polar axis, in whichever sense gives the larger result, the least of the three principal strain coefficients is −2.3 pC/N.", "For comparison, the crystal was relaxed again and calculated wholly in PBEsol, with a U of 3.32 eV on Co and 7 eV on Cu. Its volume there is 0.7% smaller. Its gap on the k-mesh is then 0.64 eV. That gives a largest longitudinal e of 0.73 C/m² and d of 3.3 pC/N. That relaxation, and any run in PBEsol with phonons or Berry phases, count in this record's times, but not in its values.", "The remaining notes are on the crystal's structure and ground state.", "The crystal has moments on Cu, which has no U, and in our tests on such compounds the gap in r²SCAN+U was typically a third of HSE06's."]}, "run_times": {"this_property": ["r²SCAN+U finite-difference Γ-point phonons with their ground state (26 atoms, 64 k-points, spin-polarised): 32 min on 16 vCPUs (Intel Xeon).", "r²SCAN+U single point with Berry-phase polarisation, 47 runs (26 atoms, spin-polarised): from 2.0 min (7×7×7 k-mesh) to 9.3 min (9×9×9 k-mesh) on 16 vCPUs (AMD EPYC), summing to 3.0 h.", "r²SCAN+U single point with Berry-phase polarisation, 2 runs (26 atoms, 9×9×9 k-mesh, spin-polarised): 4.8 to 6.9 min each on 32 vCPUs.", "HSE06 single point (26 atoms, 25 k-points, spin-polarised): 12 min on 16 vCPUs (AMD EPYC).", "HSE06 DFPT permittivity and Born charges with their ground state (26 atoms, 25 k-points, further k-points of its own for the field's response, spin-polarised): 16 min on 32 vCPUs (AMD EPYC).", "PBEsol+U single point, 2 runs (26 atoms, 25 k-points, spin-polarised): 38 to 42 s each on 4 vCPUs (AMD EPYC).", "PBEsol+U single point, 2 runs (26 atoms, spin-polarised): 46 s (147 k-points) and 69 s (192 k-points) on 16 vCPUs (AMD EPYC).", "PBEsol+U search for the lowest filling of the orbitals (26 atoms, 9 k-points, spin-polarised, light settings): 86 s on 4 vCPUs (AMD EPYC).", "PBEsol+U relaxation (26 atoms, 64 k-points, spin-polarised, 7 steps): 64 s on 16 vCPUs (AMD EPYC).", "PBEsol+U single point with band energies, 2 runs (26 atoms, 147 k-points, spin-polarised): 64 s (bands at 31 k-points) and 2.0 min (bands at 154 k-points) on 16 vCPUs (AMD EPYC).", "PBEsol+U DFPT Γ-point phonons, permittivity and Born charges with their ground state (26 atoms, 147 k-points, further k-points of its own for the field's response, spin-polarised): 22 min on 16 vCPUs (AMD EPYC).", "PBEsol+U single point with Berry-phase polarisation, 7 runs (26 atoms, 9×9×9 k-mesh, spin-polarised): 3.5 to 7.8 min each on 16 vCPUs (AMD EPYC), summing to 39 min.", "Together these used 92 vCPU-hours."]}}